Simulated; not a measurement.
{"formula": "Ba3ZnAl4", "space_group": "Pmmn", "property": "surface energy and work function", "of": {"face": "(0 0 1)", "termination": "Ba, with ZnAl2 at 1.00 Å beneath it as cut"}, "method": {"name": "r²SCAN on a slab", "program": "dft"}, "notes": ["The cut breaks 19.9 Ba–Al (3.54 to 3.66 Å), 5.0 Ba–Ba (3.90 Å) and 5.0 Zn–Al (2.68 Å) bonds per nm², for the two new faces together.", "The slab is bare and stoichiometric. A learned potential (PET-OMat) chose its cut and starting positions, from which r²SCAN relaxed it."], "caution": "Some of these results are doubtful; see the notes after them.", "values": {"surface_energy_J_per_m2": null, "work_function_eV": null}, "structure": {"origin_choice": 2, "cell": {"a": 6.22, "b": 12.941, "c": 6.259}, "sites": [["Ba", "2a", 0.25, 0.25, 0.0268], ["Ba", "4e", 0.25, 0.5034, 0.6904], ["Zn", "2b", 0.25, 0.75, 0.8213], ["Al", "4e", 0.25, 0.6439, 0.1898], ["Al", "4f", 0.5094, 0.25, 0.5237]], "relaxed_in": "r²SCAN", "starting_structure": "a calculated one from the Alexandria database", "slab": {"atoms": 32, "thickness_A": 12.5, "surface_cell": {"a": 6.22, "b": 12.94, "gamma": 90.0}}}, "ground_state": {"method": "r²SCAN", "program": "dft", "energy_above_hull_meV_per_atom": 18, "magnetic_order": "none"}, "notes_on_the_results": {"notes": ["Those differ slightly, which adds to the error of any difference between the runs, and can by itself fail a check.", "More than 3.5 Å below the face, neighbouring atoms move 0.6 Å against each other as the slab relaxes, so it may no longer be a piece of this crystal. So its figures are unreliable, and none is given as a value."], "on_the_method": {"known_error": "None applies, since it gives no value."}}, "run_times": {"this_property": ["The learned potential PET-OMat, first guess at the structure, which DFT may not use (16 atoms): 18 s on 4 vCPUs (Intel Xeon).", "The learned potential PET-OMat, screening and relaxations of candidate slabs, 3 runs (at most 112 atoms): from 54 s (1 face) to 6.8 min (13 faces) on 16 vCPUs, summing to 9.3 min.", "r²SCAN relaxation in a fixed cell (16 atoms, 36 k-points, cell with vacuum, 5 steps): 68 s on 4 vCPUs (Intel Xeon 6975P-C).", "r²SCAN relaxation in a fixed cell, 3 runs (32 atoms, 18 k-points, cell with vacuum): from 51 s (7 steps) to 63 s (6 steps) on 16 vCPUs (Intel Xeon), summing to 2.9 min.", "r²SCAN single point (16 atoms, 81 k-points, cell with vacuum): 2.1 min on 4 vCPUs (Intel Xeon Platinum 8488C).", "r²SCAN single point, 2 runs (16 atoms): 66 s (495 k-points) and 2.0 min (486 k-points) on 4 vCPUs (Intel Xeon).", "r²SCAN single point, 4 runs: from 19 s to 50 s (both of those: 32 atoms, 45 k-points, cell with vacuum) on 16 vCPUs, summing to 2.3 min.", "Together these used 4.3 vCPU-hours.", "These runs were for 4 cuts of its faces together."]}}